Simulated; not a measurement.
{"formula": "Co2Ni3", "space_group": "R-3m", "property": "electric field gradients and quadrupole couplings", "method": {"name": "r²SCAN", "program": "our DFT code", "known_error": "In our tests on 74 crystals, none a known magnet or with a U, 83 quadrupole couplings lay typically 10% from the measured ones, but small ones can be far off, and in four salts with nearly degenerate d orbitals Fe's Mössbauer splittings were mostly 1.6 to 3 times too large."}, "notes": ["The gradients are for atoms at rest. Vzz is the tensor's principal value of largest size. A coupling is the size of eQVzz/h, for the isotope's tabulated quadrupole moment Q (Stone, IAEA, INDC(NDS)-0833, 2021). A site's number counts its element's sites in the structure's order.", "The gradients are those of the magnetic state, whose order, uneven filling of the orbitals or slight distortion can give a site a gradient or an asymmetry that the structure's symmetry forbids. Where it makes a site's atoms differ, the largest is given. An NQR line leaves out the hyperfine field of that order, which would split it.", "The remaining notes are on the crystal's structure and ground state.", "r²SCAN puts the magnetic metals Cr, Fe and Co too low in energy beside many of their compounds, so one that has been made can seem unstable, most of all where that element is among its competing phases.", "r²SCAN can give a metal moments that are too large, or that the real one lacks, and can choose the wrong order."], "caution": "Some of these results are doubtful; see the notes after them.", "structure": {"cell": {"a": 2.454, "c": 30.449}, "sites": [["Co", "6c", 0, 0, 0.4002], ["Ni", "3a", 0, 0, 0], ["Ni", "6c", 0, 0, 0.2001]], "relaxed_in": "r²SCAN", "starting_structure": "a calculated one from the Alexandria database"}, "values": {"sites": {"Co": {"Vzz_1e21_V_per_m2": 3.0, "asymmetry": 0.0, "Vzz_axis": "along c", "isotope": "59Co", "quadrupole_coupling_size_MHz": 30.5, "highest_NQR_line_MHz": 6.53}, "Ni1": {"Vzz_1e21_V_per_m2": -0.12, "asymmetry": 0.0, "isotope": "61Ni", "quadrupole_coupling_size_MHz": 0.476, "highest_NQR_line_MHz": 0.238}, "Ni2": {"Vzz_1e21_V_per_m2": 0.45, "asymmetry": 0.0, "isotope": "61Ni", "quadrupole_coupling_size_MHz": 1.75, "highest_NQR_line_MHz": 0.877}}}, "ground_state": {"method": "r²SCAN", "program": "our DFT code", "energy_above_hull_meV_per_atom": 26, "magnetic_order": "ferromagnetic"}, "notes_on_the_results": {"notes": ["By Löwdin's projections, Co's d orbitals hold 7.74 electrons, and dxy + dx²−y² − (dxz + dyz)/2 − dz² is +0.10, with z along the axis of Vzz. These counts move charge from anions to cations, so they compare only between sites with like neighbours, and to about 0.03 electron. A positive imbalance makes Vzz more positive, but uneven p orbitals, which aren't counted, often outweigh it.", "The gradient at Ni1 and Ni2 is less sure than the known error says. In our repeats of gradients over 0.3 × 10²¹ V/m² that passed our other checks, our DFT code's and VASP's sizes differed by over a quarter at 17 of 48 sites of Ni and 12 of 44 of Ir, against 4% of all others.", "At Ni1 and Ni2, a coarser mesh of k-points may change the gradient by up to a quarter, or by 0.04 × 10²¹ V/m² where it is small.", "The remaining notes are on the crystal's structure and ground state.", "Another structure of this formula, one from Alexandria in space group I4/mmm, lies 18 meV per atom below the crystal."]}, "run_times": {"this_property": ["Our DFT code, r²SCAN single point with electric field gradients, 2 runs (5 atoms, spin-polarised): 37 s (4,563 k-points) and 59 s (8,575 k-points) on 16 vCPUs (AMD EPYC).", "Our DFT code, r²SCAN single point (5 atoms, 1,600 k-points, spin-polarised): 61 s on 4 vCPUs (AMD EPYC).", "Together these used 30 vCPU-minutes."]}}